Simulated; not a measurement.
{"material": "Pd(001) on Sr-ended SrSnO₃(010) (orthorhombic perovskite structure)", "family": "metal films on oxides and halides", "design": {"metal": "Pd(001)", "substrate": "SrSnO3(010):Sr"}, "interface": "Pd(001) on Sr-ended SrSnO₃(010) (orthorhombic perovskite structure)", "metal_structure": "fcc", "model": "A clean film on a clean face, at 0 K. It is strained to a common cell with at least six of its atoms to a layer, and never to a smaller one or a multiple of that, even where the two lattices match, so it usually meets the face at many different sites. The work of adhesion is the work to part them, or twice the metal's surface energy if that is less. The contact angle follows from it by the Young–Dupré equation.", "method": "r²SCAN+rVV10 with PAW at 450 eV, in the DFT code. The learned potential PET-MAD searched for the face's reconstruction and the film's placing, and DFT relaxed the lowest that it found, with the ceramic's lower half held and the film's outer layers rigid. There is no dipole correction. Each material's crystal and surface energy, and an insulator's band edges, were calculated once beforehand, and aren't among this design's timed runs.", "check_against_measurements": {"summary": "The work of adhesion was compared with published wetting, mostly read at second hand (Harding 1970, Ogino 1973, Li 1992, Gladkikh 2015, and others). Nearly all is of liquid drops, whose works were divided by 0.78, the median ratio of the liquids' measured tensions to the calculated surface energies. On 46 pairs, changes were 0.73 J/m² off, against 0.84 for predicting none, but changes of substrate alone were no better than predicting none, and Fe, Co and Ni on silica came out about 1 J/m² too low. So the least change is supported only for a change of metal. A single contact angle, fitted to all pairs, does better, at 0.60. Pairs that reacted in the laboratory were left out, though some are allowed here, such as Ti on MgO. The angle was not scored, and the height and the barrier are unchecked. Three pairs that were found later, on Y₂O₃ and BaTiO₃, were missed by 0.4 to 0.6 J/m², and leave those figures nearly as they are. Only 16 of the listed crystals were compared, so the rest are unchecked, as are films of Sb, Bi and compounds.", "properties": {"work of adhesion": {"bar": "missed, with an error in a change of 0.73 J/m² where at most 0.45 was allowed, and 73% of signs right where 80% were needed", "least_change_taken_as_resolved": "0.8 J/m²"}}, "failed": {"a work of adhesion's change between two substrates": "an error in a change of 0.68 J/m², against a bar of 0.45 and 0.60 for predicting no change"}}, "warnings": ["This face's ending names its highest atoms, or an ionic crystal's highest cation, which needn't make up its whole outer plane.", "A barrier below about 1 eV may be no barrier at all, since r²SCAN's Fermi level stops near its own conduction edge, which lies up to 0.8 eV below HSE06's."], "work_of_adhesion_J_per_m2": 1.14, "work_to_part_J_per_m2": 1.14, "work_to_part_before_sides_relax_J_per_m2": 1.42, "work_to_part_by_PET_MAD_J_per_m2": 0.76, "contact_angle_degrees": 117, "metal_surface_energy_J_per_m2": 2.1, "ceramic_surface_energy_mean_of_both_faces_J_per_m2": 1.5, "first_layer_above_highest_ceramic_atom_angstrom": 2.34, "first_layer_to_nearest_ceramic_atom": {"Pd–Sr": {"least_angstrom": 2.81, "mean_angstrom": 3.04}, "Pd–O": {"least_angstrom": 2.22, "mean_angstrom": 2.89}, "Pd–Sn": {"least_angstrom": 4.16, "mean_angstrom": 4.73}}, "in_the_top_angstrom_of_a_cell_of_the_bare_face": "2 O and 2 Sr", "area_angstrom2": 65.2, "film_principal_strains": [-0.0213, -0.023], "angle_as_laid_between_film_shortest_in_plane_bond_and_face_shortest_repeat_degrees": 44.9, "k_mesh": [3, 3, 1], "electron_barrier_with_HSE06_edges_eV": 0.9, "ceramic_HSE06_gap_on_its_mesh_eV": 3.64, "barrier_range_over_the_middle_atoms_eV": 0.33, "barrier_definition": "The bulk's HSE06 conduction edge, lined up on the electrostatic potential at the slab's middle atoms, less the slab's r²SCAN+rVV10 Fermi level. The range is the span of those atoms' line-ups. That span is between single sites of a thin, relaxed slab, and isn't the mean's error. In 173 test designs the innermost atoms alone moved the mean by at most about 0.25 eV.", "bulk_HSE06_and_r2SCAN_edges_seconds_on_16_CPUs": 79, "crystals": ["SrSnO₃ is indexed in Pnma, with a = 5.713 Å, b = 8.066 Å, c = 5.703 Å, as DFT relaxed it. It started from the Crystallography Open Database's entry 9014162, which PET-MAD relaxed first."], "structure_relaxed_by_PET_MAD": {"cell_angstrom": [[5.703, 5.713, 0.0], [-5.703, 5.713, 0.0], [0.0, 0.0, 33.859]], "elements": ["Sr", "Sr", "Sr", "Sr", "O", "O", "O", "O", "O", "O", "O", "O", "Sn", "Sn", "Sn", "Sn", "O", "O", "O", "O", "Sr", "Sr", "Sr", "Sr", "O", "O", "O", "O", "O", "O", "O", "O", "Sn", "Sn", "Sn", "Sn", "O", "O", "O", "O", "Sr", "Sr", "Sr", "Sr", "O", "O", "O", "O", "O", "O", "O", "O", "Sn", "Sn", "Sn", "Sn", "O", "O", "O", "O", "Sr", "Sr", "Sr", "Sr", "O", "O", "O", "O", "O", "O", "O", "O", "Sn", "Sn", "Sn", "Sn", "O", "O", "O", "O", "Pd", "Pd", "Pd", "Pd", "Pd", "Pd", "Pd", "Pd", "Pd", "Pd", "Pd", "Pd", "Pd", "Pd", "Pd", "Pd", "Pd", "Pd", "Pd", "Pd", "Pd", "Pd", "Pd", "Pd", "Pd", "Pd", "Pd", "Pd", "Pd", "Pd", "Pd", "Pd", "Pd", "Pd", "Pd", "Pd"], "positions_angstrom": [[-2.809, 5.594, 19.75], [2.911, 5.626, 19.768], [-0.068, 8.438, 19.783], [-0.049, 2.783, 19.616], [-2.546, 2.922, 19.932], [-2.681, 8.647, 19.97], [5.431, 5.864, 19.946], [-0.247, 5.671, 19.949], [1.603, 6.97, 18.142], [-4.076, 6.948, 18.063], [1.233, 9.815, 18.163], [1.246, 4.111, 17.992], [2.832, 8.574, 17.87], [-2.866, 8.573, 17.888], [0.016, 11.432, 17.88], [0.013, 5.715, 17.876], [-1.617, 4.477, 17.624], [4.093, 4.477, 17.706], [-1.246, 1.616, 17.59], [-1.226, 7.344, 17.737], [2.874, 5.856, 15.833], [-2.838, 5.856, 15.813], [-0.002, 3.014, 15.798], [-0.042, 8.698, 15.831], [2.468, 8.504, 15.848], [2.556, 2.776, 15.848], [-5.358, 5.601, 15.851], [0.331, 5.713, 15.845], [-1.236, 1.613, 14.114], [-1.23, 7.334, 14.08], [-1.614, 4.468, 14.109], [4.076, 4.478, 14.098], [-0.007, -0.008, 13.809], [-0.005, 5.717, 13.803], [-2.85, 2.851, 13.809], [2.86, 2.854, 13.803], [1.229, 9.8, 13.542], [1.22, 4.08, 13.577], [1.629, 6.938, 13.541], [-4.082, 6.942, 13.567], [-2.883, 5.56, 11.784], [2.82, 5.56, 11.784], [0.031, 8.416, 11.784], [0.031, 2.703, 11.784], [-2.467, 2.931, 11.784], [-2.467, 8.644, 11.784], [5.319, 5.788, 11.784], [-0.384, 5.788, 11.784], [1.616, 6.95, 10.038], [-4.088, 6.95, 10.038], [1.234, 9.806, 10.038], [1.234, 4.093, 10.038], [2.856, 8.566, 9.778], [-2.848, 8.566, 9.778], [5.698, 5.71, 9.778], [-0.005, 5.71, 9.778], [-1.613, 4.468, 9.465], [4.09, 4.468, 9.465], [-1.24, 1.611, 9.466], [-1.24, 7.324, 9.466], [2.893, 5.846, 7.699], [-2.81, 5.846, 7.699], [-0.042, 2.99, 7.7], [-0.042, 8.704, 7.7], [2.49, 8.514, 7.757], [2.49, 2.801, 7.757], [-5.343, 5.659, 7.757], [0.36, 5.659, 7.757], [-1.3, 1.556, 5.961], [-1.3, 7.27, 5.961], [-1.552, 4.413, 5.962], [4.151, 4.413, 5.962], [-5.652, 5.733, 5.772], [0.051, 5.733, 5.772], [2.801, 8.59, 5.772], [2.801, 2.876, 5.772], [1.2, 9.793, 5.502], [1.2, 4.08, 5.502], [1.652, 6.936, 5.5], [-4.052, 6.936, 5.5], [2.044, 14.266, 21.935], [3.795, 12.343, 22.516], [0.011, 16.284, 21.964], [0.027, 12.243, 21.992], [1.869, 10.405, 22.498], [-2.003, 14.254, 22.022], [3.834, 16.152, 22.528], [5.696, 14.234, 22.649], [1.896, 18.079, 22.501], [1.865, 16.119, 24.356], [3.739, 14.241, 24.455], [5.699, 12.28, 24.452], [0.049, 14.275, 23.928], [1.837, 12.39, 24.345], [3.858, 10.37, 24.354], [-1.819, 12.428, 24.351], [-0.001, 10.485, 24.463], [1.95, 8.529, 24.458], [1.903, 14.246, 26.413], [3.804, 12.342, 26.413], [0.002, 16.151, 26.413], [0.002, 12.342, 26.413], [1.903, 10.438, 26.413], [-1.899, 14.246, 26.413], [3.804, 16.151, 26.413], [5.705, 14.246, 26.413], [1.903, 18.055, 26.413], [1.903, 16.151, 28.359], [3.804, 14.246, 28.359], [5.705, 12.342, 28.359], [0.002, 14.246, 28.359], [1.903, 12.342, 28.359], [3.804, 10.438, 28.359], [-1.899, 12.342, 28.359], [0.002, 10.438, 28.359], [1.903, 8.533, 28.359]]}, "structure_relaxed_by_DFT": {"cell_angstrom": [[5.703, 5.713, 0.0], [-5.703, 5.713, 0.0], [0.0, 0.0, 33.859]], "elements": ["Sr", "Sr", "Sr", "Sr", "O", "O", "O", "O", "O", "O", "O", "O", "Sn", "Sn", "Sn", "Sn", "O", "O", "O", "O", "Sr", "Sr", "Sr", "Sr", "O", "O", "O", "O", "O", "O", "O", "O", "Sn", "Sn", "Sn", "Sn", "O", "O", "O", "O", "Sr", "Sr", "Sr", "Sr", "O", "O", "O", "O", "O", "O", "O", "O", "Sn", "Sn", "Sn", "Sn", "O", "O", "O", "O", "Sr", "Sr", "Sr", "Sr", "O", "O", "O", "O", "O", "O", "O", "O", "Sn", "Sn", "Sn", "Sn", "O", "O", "O", "O", "Pd", "Pd", "Pd", "Pd", "Pd", "Pd", "Pd", "Pd", "Pd", "Pd", "Pd", "Pd", "Pd", "Pd", "Pd", "Pd", "Pd", "Pd", "Pd", "Pd", "Pd", "Pd", "Pd", "Pd", "Pd", "Pd", "Pd", "Pd", "Pd", "Pd", "Pd", "Pd", "Pd", "Pd", "Pd", "Pd"], "positions_angstrom": [[-2.82, 5.556, 19.731], [2.898, 5.6, 19.748], [-0.083, 8.4, 19.762], [-0.039, 2.76, 19.617], [-2.51, 2.925, 19.878], [-2.661, 8.646, 19.916], [5.4, 5.878, 19.896], [-0.282, 5.676, 19.896], [1.608, 6.949, 18.106], [-4.072, 6.929, 18.034], [1.217, 9.794, 18.132], [1.233, 4.094, 17.973], [2.834, 8.564, 17.853], [-2.866, 8.564, 17.864], [0.005, 11.424, 17.863], [0.002, 5.704, 17.854], [-1.625, 4.47, 17.565], [4.086, 4.47, 17.642], [-1.247, 1.609, 17.533], [-1.231, 7.335, 17.662], [2.87, 5.852, 15.824], [-2.84, 5.856, 15.804], [-0.009, 3.011, 15.79], [-0.044, 8.702, 15.822], [2.458, 8.499, 15.827], [2.533, 2.776, 15.824], [-5.349, 5.6, 15.83], [0.34, 5.694, 15.822], [-1.239, 1.612, 14.093], [-1.235, 7.332, 14.066], [-1.615, 4.467, 14.088], [4.078, 4.476, 14.081], [-0.008, -0.007, 13.806], [-0.006, 5.716, 13.799], [-2.854, 2.852, 13.806], [2.856, 2.855, 13.799], [1.234, 9.807, 13.522], [1.228, 4.089, 13.547], [1.619, 6.946, 13.522], [-4.091, 6.95, 13.542], [-2.883, 5.56, 11.784], [2.82, 5.56, 11.784], [0.031, 8.416, 11.784], [0.031, 2.703, 11.784], [-2.467, 2.931, 11.784], [-2.467, 8.644, 11.784], [5.319, 5.788, 11.784], [-0.384, 5.788, 11.784], [1.616, 6.95, 10.038], [-4.088, 6.95, 10.038], [1.234, 9.806, 10.038], [1.234, 4.093, 10.038], [2.856, 8.566, 9.778], [-2.848, 8.566, 9.778], [5.698, 5.71, 9.778], [-0.005, 5.71, 9.778], [-1.613, 4.468, 9.465], [4.09, 4.468, 9.465], [-1.24, 1.611, 9.466], [-1.24, 7.324, 9.466], [2.893, 5.846, 7.699], [-2.81, 5.846, 7.699], [-0.042, 2.99, 7.7], [-0.042, 8.704, 7.7], [2.49, 8.514, 7.757], [2.49, 2.801, 7.757], [-5.343, 5.659, 7.757], [0.36, 5.659, 7.757], [-1.3, 1.556, 5.961], [-1.3, 7.27, 5.961], [-1.552, 4.413, 5.962], [4.151, 4.413, 5.962], [-5.652, 5.733, 5.772], [0.051, 5.733, 5.772], [2.801, 8.59, 5.772], [2.801, 2.876, 5.772], [1.2, 9.793, 5.502], [1.2, 4.08, 5.502], [1.652, 6.936, 5.5], [-4.052, 6.936, 5.5], [2.024, 14.257, 21.945], [3.822, 12.361, 22.441], [0.02, 16.262, 21.971], [0.027, 12.243, 22.009], [1.898, 10.43, 22.444], [-1.996, 14.251, 22.035], [3.828, 16.148, 22.466], [5.722, 14.257, 22.565], [1.898, 18.076, 22.432], [1.868, 16.12, 24.294], [3.76, 14.251, 24.37], [5.714, 12.298, 24.368], [0.041, 14.274, 23.93], [1.858, 12.403, 24.284], [3.87, 10.39, 24.293], [-1.823, 12.42, 24.287], [0.014, 10.498, 24.377], [1.965, 8.539, 24.374], [1.915, 14.257, 26.316], [3.816, 12.352, 26.316], [0.014, 16.161, 26.316], [0.014, 12.352, 26.316], [1.915, 10.448, 26.316], [-1.887, 14.257, 26.316], [3.816, 16.161, 26.316], [5.717, 14.257, 26.316], [1.915, 18.066, 26.316], [1.915, 16.161, 28.262], [3.816, 14.257, 28.262], [5.717, 12.352, 28.262], [0.014, 14.257, 28.262], [1.915, 12.352, 28.262], [3.816, 10.448, 28.262], [-1.887, 12.352, 28.262], [0.014, 10.448, 28.262], [1.915, 8.544, 28.262]]}, "run_times": ["search of a film's placings with PET-MAD (116 atoms): 101 s on 16 vCPUs (AMD EPYC).", "r²SCAN+rVV10 relaxation of a slab, 5 runs (36 to 116 atoms): 45 to 320 s each on 16 vCPUs (AMD EPYC, Intel Xeon).", "r²SCAN+rVV10 levels of a slab (116 atoms): 71 s on 16 vCPUs (Intel Xeon)."]}